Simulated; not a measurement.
{"formula": "Ti3Al0.75Ge0.25C2", "space_group": "P6_3/mmc", "property": "random alloy", "of": {"alloy": "Ti3Al1-xGexC2", "x": 0.25}, "method": {"name": "r²SCAN on a special quasirandom cell of 96 atoms, at 0 K and without the entropy of mixing", "program": "The DFT code, and icet 4.0 for the arrangement", "known_error": "We have no test on such alloys, and in our tests on eight alloys of two metals, the mixing energy missed the measured or fitted one by 17 meV per atom on average, and by 48 in Cu–Au."}, "notes": ["In our tests two codes' mixing energies differed by up to 1.3 meV per atom, which here would be 0.04 eV in the interaction parameter.", "Neither end member was found to have moments, and the cell was calculated without spin.", "The cell holds only 4 Ge atoms, so it is a rough stand-in for a random alloy.", "The distances are means over each shared site's 12 nearest atoms.", "Our list of phases has no other structure of this formula, so none was compared."], "values": {"mixing_energy_meV_per_atom": -3.6, "interaction_parameter_eV_per_shared_site": -0.115, "formation_energy_eV_per_atom": -0.904, "density_g_per_cm3": 4.54, "volume_Å3_per_atom": 12.55, "volume_above_vegards_law_percent": -0.1, "mean_nearest_neighbour_distances_Å": {"Ti–Al": 2.86, "Ti–Ge": 2.84, "Al–Al": 3.05, "Al–Ge": 3.09, "Ge–Ge": 3.21}}, "structure": {"cell": {"a": 3.074, "c": 18.407}, "sites": [["Ti", "2a", 0, 0, 0], ["Ti", "4f", "1/3", "2/3", 0.1285], [{"Al": 0.75, "Ge": 0.25}, "2b", 0, 0, 0.25], ["C", "4f", "1/3", "2/3", 0.5702]], "relaxed_in": "r²SCAN", "starting_structure": "one between the relaxed Ti3AlC2 and Ti3GeC2, both begun in the structure of Ti3AlC2, which is a calculated one from the Materials Project"}, "ground_state": {"method": "r²SCAN", "program": "dft", "energy_above_hull_meV_per_atom": 0}, "notes_on_the_results": {"notes": ["The mixing energy takes the end members on the cell's own k-points, and would be −3.6 meV per atom with them on their usual meshes. In our tests on small cells of metals, the k-points left errors of up to 4 meV per atom in the mixing energy.", "The structure is the supercell's average, in Ti3AlC2's symmetry, and the atoms lie up to 0.11 Å from its sites. A learned potential took the relaxation's first steps, and DFT finished it.", "The formation energy is relative to ω-Ti (lower in r²SCAN than its usual form), fcc Al, diamond Ge and graphite."]}, "run_times": {"this_property": ["r²SCAN single point, 12 runs (12 atoms): from 9 s (288 k-points, light settings) to 21 s (576 k-points) on 4 vCPUs, summing to 2.9 min.", "r²SCAN single point (96 atoms, 72 k-points): 5.6 min on 16 vCPUs (AMD EPYC).", "r²SCAN relaxation, 3 runs: from 5 s (12 atoms, 288 k-points, 5 steps) to 5.3 min (96 atoms, 50 k-points, 4 steps) on 16 vCPUs (AMD EPYC), summing to 5.6 min.", "r²SCAN single point with band energies, 2 runs (12 atoms, 507 k-points, bands at 153 k-points): 7 to 8 s each on 16 vCPUs (AMD EPYC).", "The learned potential PET-MAD, first guess at the structure, which DFT may not use (12 atoms): 9 s on 4 vCPUs (AMD EPYC).", "The learned potential PET-MAD, relaxations of the shaken end members, with the choice of their supercell (96 atoms): 50 s on 4 vCPUs (AMD EPYC).", "icet and the learned potential PET-MAD, search for a special quasirandom structure, and its relaxation to start DFT from (96 atoms): 44 s on 4 vCPUs (AMD EPYC).", "Together these used 3.4 vCPU-hours.", "Its runs, timed or not, include those on its pure end members."]}}